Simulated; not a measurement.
{"formula": "MgNi4Rh", "space_group": "F-43m", "property": "optical response and colour of a metal", "method": {"name": "r²SCAN", "program": "dft", "known_error": "In our tests on 21 metals, its reflectance near 633 nm missed the measured one by 4 percentage points in the median, but by 19 to 28 in copper, TiN and AuAl₂, and in an earlier test by 38 in VN."}, "notes": ["The spectrum is that of independent particles, without local fields or spin–orbit coupling. The free electrons' damping isn't calculated, but taken as 0.1 eV. The transitions between bands are smeared by 0.1 eV, and their lifetimes, which would smooth peaks and dips, are left out.", "A reflectance is a flat surface's at normal incidence, and the colour is that of its mirror reflection in daylight. They and ε are means over polarisations. The film is free-standing and has that mean ε, and the sunlight is AM1.5G. The sphere is far smaller than the wavelength, and a value for a range is a mean over photon energy. The dip is the lowest clear local minimum from 390 to 750 nm, and its place is only rough.", "These are the figures of the magnetic order that is given, and can change much with that order. The plasma energy and colour can be far off if the moments are false.", "The lowest plasmon is taken as the first energy at which ε₁ rises through zero with an ε₂ under 2, or under 5 if that zero is sharp. The strongest peak of energy loss can lie far higher.", "The remaining notes are on the crystal's structure and ground state.", "r²SCAN can give a metal moments that are too large, or that the real one lacks, and can choose the wrong order."], "caution": "The crystal's structure or ground state is in some doubt; see the notes after the results.", "structure": {"cell": {"a": 6.64}, "sites": [["Mg", "4a", 0, 0, 0], ["Ni", "16e", 0.6246, 0.6246, 0.6246], ["Rh", "4c", 0.25, 0.25, 0.25]], "relaxed_in": "r²SCAN", "starting_structure": "a calculated one from the Alexandria database"}, "values": {"unscreened_plasma_energy_of_free_electrons_eV": 4.17, "lowest_plasmon_eV": 7.89, "interband_onset_eV": null, "reflectance_percent": {"450 nm": 59, "550 nm": 59, "633 nm": 59, "650 nm": 59}, "permittivity_at_633_nm": {"ε1": -4.6, "ε2": 22}, "dip_in_reflectance": {"wavelength_nm": 580, "reflectance_percent": 57}, "interband_ε2": {"0.5 eV": 108, "0.75 eV": 67, "1 eV": 46, "1.25 eV": 28, "1.5 eV": 23, "2 eV": 21, "3 eV": 17, "5 eV": 5.2}, "plasmonic_quality_−ε1/ε2_at_633_nm": 0.21, "colour_CIELAB": {"L*": 81, "a*": -1, "b*": -1, "C*": 1}, "sunlight_absorbed_by_an_opaque_piece_percent": 34, "daylight_through_a_10_nm_film_percent": 20, "absorption_of_a_small_sphere_in_water_um2_per_um3": {"400 to 700 nm": 13, "700 to 1350 nm": 4.8}, "mean_interband_ε2_from_800_to_2500_nm": 49}, "ground_state": {"method": "r²SCAN", "program": "dft", "energy_above_hull_meV_per_atom": 111, "magnetic_order": "ferromagnetic"}, "notes_on_the_results": {"notes": ["With the transitions between bands, the lowest plasmon lies at 7.89 eV, where the mean ε₁ rises through zero and ε₂, with the free electrons' part, is 2.0.", "Up to 8 eV, the mean ε₂ of the transitions between bands has a local peak of 6.7 at 5.4 eV. It is already over 1 at 0.3 eV, the lowest energy that is looked at, so no onset is given. A clear window, in which it stays under 1 just above the plasmon, is looked for only where the plasmon lies under 5 eV.", "Between 0.5 and 5 eV, a small sphere of it in water absorbs with its most prominent peak at 4.64 eV, where its cross-section for each volume is 108 μm² per μm³ and ε is −2.8 + 4.5i. The sphere's plasmon needs ε₁ near −3.5 and a small ε₂.", "The remaining notes are on the crystal's structure and ground state.", "The ground state leaves out spin–orbit coupling, which is strong on Rh, and can change or remove the moments, and with them the order and any gap."]}, "run_times": {"this_property": ["r²SCAN single point with independent-particle optics (6 atoms, 12×12×12 k-mesh, 103 bands, k·p interpolation between the k-points, spin-polarised): 96 s on 4 vCPUs (AMD EPYC)."]}}